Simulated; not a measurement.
{"material": "amorphous Hf₅₈La₃₄Sr₈ oxide", "nominal_atomic_percent": {"Hf": 21.09, "La": 12.36, "O": 63.64, "Sr": 2.91}, "how_its_cells_were_made": "The learned potential PET-MAD-S 1.6 cooled 6 melts of about 99 atoms (starting temperature 4500 K) at 98 to 99 K/ps, with its pressure corrected to DFT's, to 45% of their starting temperature, and then to 300 K in a few ps. VASP, in r²SCAN+rVV10 without spin, then relaxed each glass's atoms and volume at 0 K. Springs kept the hot anions from pairing. So fast a quench leaves more disorder than a real glass has, and the composition may really crystallise or unmix.", "cell": "Number 6 of 6. One cell's values scatter about the glass's.", "atoms_in_the_cell": {"Hf": 21, "La": 14, "O": 65, "Sr": 2}, "structure": {"method": "A learned potential's quench, last relaxed in r²SCAN+rVV10 by our DFT code.", "cubic_cell_side_angstrom": 11.295, "positions_angstrom": {"Hf": [[5.78, 2.18, 2.01], [8.21, 4.29, 3.14], [0.26, 8.16, 0.01], [6.46, 10.34, 1.62], [8.56, 1.03, 3.39], [9.39, 9.28, 2.63], [6.27, 6.5, 6.83], [3.06, 6.38, 9.37], [2.58, 6.63, 5.4], [8.77, 6.56, 1.1], [8.97, 10.04, 10.97], [3.02, 6.78, 1.74], [8.26, 0.81, 8.38], [1.83, 1.57, 8.94], [8.47, 4.16, 6.24], [4.01, 3.9, 7.62], [4.72, 4.46, 4.22], [0.22, 1.08, 2.1], [10.07, 6.89, 5.48], [8.88, 2.03, 0.04], [0.75, 4.19, 7.26]], "La": [[0.4, 4.39, 3.49], [11.25, 4.43, 11.02], [6.64, 4.19, 9.86], [7.99, 9.4, 6.22], [3.06, 3.41, 0.74], [4.06, 9.79, 6.99], [5.18, 0.85, 9.89], [0.41, 9.57, 8.13], [1.23, 9.36, 3.96], [10.58, 0.98, 5.93], [5.82, 7.63, 3.6], [9.14, 6.7, 8.8], [5.87, 7.97, 10.39], [2.71, 1.61, 4.74]], "O": [[9.4, 0.45, 10.06], [7.62, 5.06, 7.87], [9.96, 8.78, 9.83], [4.0, 8.13, 8.93], [8.07, 6.97, 5.87], [5.0, 5.61, 8.29], [3.92, 6.56, 11.21], [7.44, 9.41, 3.33], [6.59, 11.24, 7.79], [8.37, 0.2, 5.16], [3.05, 7.71, 3.69], [9.03, 3.79, 10.49], [0.36, 3.11, 5.66], [5.79, 8.41, 5.96], [10.29, 7.95, 7.14], [3.11, 4.29, 9.61], [10.57, 9.91, 0.91], [4.1, 2.68, 2.96], [4.59, 6.15, 5.53], [9.43, 10.73, 7.53], [1.77, 11.15, 2.57], [10.34, 7.61, 1.98], [2.37, 2.72, 7.34], [4.44, 3.14, 5.76], [5.07, 0.4, 1.0], [6.67, 4.79, 5.48], [2.47, 1.52, 10.87], [5.3, 2.72, 8.41], [2.63, 4.75, 4.42], [8.1, 8.59, 0.98], [0.63, 6.5, 4.79], [1.77, 8.33, 1.37], [10.31, 11.02, 3.3], [8.42, 11.29, 1.42], [1.22, 6.75, 9.95], [8.15, 2.76, 4.61], [5.13, 8.84, 1.58], [1.48, 2.58, 2.44], [2.3, 5.55, 7.29], [3.3, 0.2, 8.57], [7.43, 6.26, 10.85], [4.55, 5.81, 2.64], [10.25, 5.19, 7.07], [1.16, 11.13, 5.42], [10.21, 6.45, 10.94], [9.68, 4.77, 1.78], [1.24, 9.52, 10.23], [5.3, 2.98, 0.22], [0.43, 3.32, 8.98], [7.93, 2.55, 1.79], [9.99, 8.65, 4.49], [8.66, 2.37, 7.23], [6.51, 0.66, 3.14], [7.09, 7.79, 8.32], [0.41, 0.59, 8.12], [4.22, 0.11, 5.39], [6.8, 10.22, 10.78], [6.25, 3.86, 3.04], [7.32, 1.82, 9.98], [1.69, 5.33, 1.47], [10.3, 2.19, 3.3], [9.49, 5.02, 4.6], [2.21, 8.46, 6.27], [10.83, 2.02, 0.47], [7.6, 6.21, 2.73]], "Sr": [[2.85, 10.4, 0.56], [6.2, 1.44, 5.76]]}}, "density": {"method": "The volume that VASP's r²SCAN+rVV10 gave after the learned potential's quench.", "known_error": "It was 4% from the measured density (root mean square) in 45 oxide glasses and dense films.", "g_per_cm3": 7.96}, "thermal_conductivity": {"method": "Calculated by the harmonic theory of Allen and Feldman, in r²SCAN+rVV10 without spin, by our plane-wave PAW DFT code. That relaxed the cell's atoms again at its volume, to 0.003 eV/Å, and found its force constants by perturbation theory, at 500 eV and Γ. They were interpolated to 4×4×4 wavevectors, with the long-ranged forces of the Born charges. A mode's diffusivity sums its couplings to the others by the heat flux, and we gave that sum's delta function a Gaussian's standard deviation of 0.95 meV, which is four spacings of the lower half of the modes. The modes have Bose–Einstein statistics, and the structure is frozen at every temperature. Anharmonicity, the long free paths of sound waves, any electrons' heat and a film's interfaces are left out.", "known_error": "It usually reads low, and it failed its check on films. For about 55 bulk oxide glasses at room temperature, it gave a median 0.8 of the measured value, and 0.65 to 1.1 for eight in ten. About a quarter of those were measured as diffusivities, which we multiplied by our own heat capacities. For 19 oxide and nitride films the median was 0.8 too, but that range was 0.5 to 1.6, and it predicted the changes between one laboratory's films no better than assuming none. In–Zn and In–Ga–Zn oxides read 0.45 to 0.75, and no oxide of Hf or Zr could be checked. Other temperatures are nearly unchecked, and the cold values can be much lower still, as Si₃N₄'s was at 100 K.", "at_300_k_w_per_m_k": 0.78, "along_x_y_and_z_at_300_k_w_per_m_k": [0.789, 0.804, 0.746], "by_temperature_w_per_m_k": {"100 K": 0.422, "150 K": 0.562, "200 K": 0.662, "250 K": 0.732, "300 K": 0.78, "400 K": 0.838, "500 K": 0.869, "600 K": 0.888}}, "dielectric_response": {"method": "Perturbation theory in r²SCAN+rVV10 by our DFT code, on a shifted 2×2×2 mesh, with the ions' part from the harmonic modes at Γ. One soft mode can dominate that part in a cell.", "known_error": "These weren't themselves checked against measurements. In 356 oxide cells both constants were a median 2% above those of a method in VASP, whose static constant erred by about 25% against measured oxides. That one was 1.6 to 1.8 times too high for five of nine films with much La or Zr, and only 0.4 to 0.6 of the four highest measured constants, those of Nb₂O₅, SrTa₂O₆, LaLuO₃ and a bismuth borate.", "electronic_dielectric_constant": 4.27, "static_dielectric_constant": 22.5, "mean_born_charges_e": {"Hf": 4.77, "La": 4.21, "O": -2.53, "Sr": 2.6}}, "run_times": ["r²SCAN+rVV10 relaxation, perturbation theory with a field and Allen–Feldman sums in our DFT code (102 atoms): 898 s on 16 vCPUs (AMD EPYC)."]}